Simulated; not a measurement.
{"formula": "Mg7In3", "space_group": "C2/m", "property": "Bader charges", "method": {"name": "r²SCAN, with Bader's analysis of the density", "program": "our DFT code", "known_error": "In our tests on over 100 crystals, our DFT code's and VASP's mean charges of an element differed by 0.01 e in the median, and by about 0.3 e at most, in perchlorates, where our DFT code's match a calculation with all the electrons."}, "notes": ["Sites are numbered by element in the order of the structure's list, and are given only where an element's atoms differ by 0.05 e or more.", "A Bader charge is not an oxidation state: in a salt it's usually smaller, and in an alloy it also counts how the atoms share the space.", "Our own script averages the atoms' charges, and gives any maximum of the density on a bond between two like atoms of a non-metal or metalloid to those atoms.", "Electrons between the atoms, as in an electride, count as an atom's unless the density has a maximum there."], "values": {"mean_charges_e": {"Mg": 1.19, "In": -2.78}, "charges_of_unlike_sites_e": {"Mg1": 1.15, "Mg2": 1.3, "Mg3": 1.18, "Mg4": 1.11, "In1": -3.42, "In2": -2.46}, "mean_basin_volumes_Å3": {"Mg": 10.4, "In": 50.2}}, "structure": {"cell": {"a": 16.075, "b": 4.509, "c": 6.316, "beta": 102.42}, "sites": [["Mg", "2a", 0, 0, 0], ["Mg", "4i", 0.2012, 0, 0.6108], ["Mg", "4i", 0.3966, 0, 0.187], ["Mg", "4i", 0.4043, 0, 0.691], ["In", "2c", 0, 0, 0.5], ["In", "4i", 0.1979, 0, 0.1174]], "relaxed_in": "r²SCAN", "starting_structure": "a calculated one from the Alexandria database"}, "ground_state": {"method": "r²SCAN", "program": "our DFT code", "energy_above_hull_meV_per_atom": 9, "magnetic_order": "none"}, "run_times": {"this_property": ["Our DFT code, r²SCAN single point with Bader charges (10 atoms, 392 k-points): 15 s on 16 vCPUs (AMD EPYC)."]}}